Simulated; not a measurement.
{"formula": "Sr3CaAu4", "space_group": "Im-3m", "property": "Mössbauer parameters", "of": {"nucleus": "197Au"}, "method": {"name": "r²SCAN", "program": "dft", "known_error": "Those of linear gold(I) were 11 to 38% too small, and those of square-planar gold(III) up to 1.9 mm/s off, most of all where the measured one is near zero."}, "notes": ["Spin–orbit coupling is left out, which can move the gradients at and beside Au. In our tests it moved some heavy elements' by next to nothing, and Bi's in Bi₂Se₃ by over half.", "The line was fitted to shifts from −1.47 to +2.45 mm/s, so one outside that range may be further off."], "structure": {"cell": {"a": 7.521}, "sites": [["Sr", "6b", 0, 0.5, 0.5], ["Ca", "2a", 0, 0, 0], ["Au", "8c", 0.25, 0.25, 0.25]], "relaxed_in": "r²SCAN", "starting_structure": "a calculated one from the Alexandria database"}, "values": {"sites": {"Au": {"isomer_shift_mm_per_s": null, "quadrupole_splitting_mm_per_s": -0.73, "Vzz_1e21_V_per_m2": -6.86, "asymmetry": 0, "Vzz_axis": "along ⟨111⟩ (towards a neighbouring Ca)"}}}, "ground_state": {"method": "r²SCAN", "program": "dft", "energy_above_hull_meV_per_atom": 66, "magnetic_order": "none"}, "notes_on_the_results": {"notes": ["The parameters are for atoms at rest. Velocities are for the γ ray of 77.3 keV. The splitting has the sign of eQVzz, for the ground level's tabulated quadrupole moment Q of +547 mb (Stone, IAEA, INDC(NDS)-0833, 2021).", "At Au the isomer shift comes out as +6.83 mm/s.", "By Löwdin's projections in the DFT code, Au's d orbitals hold 9.71 electrons, and dxy + dx²−y² − (dxz + dyz)/2 − dz² is −0.01, with z along the axis of Vzz. These counts move charge from anions to cations, so they compare only between sites with like neighbours, and to about 0.03 electron. A positive imbalance makes Vzz more positive, but uneven p orbitals, which aren't counted, often outweigh it.", "The isomer shift is against a source in Pt, from the density at the nucleus by a straight line that is fitted to the measured shifts of 12 sites. It misses those by nearly a fifth of their range, so the shift isn't given as a value."]}, "run_times": {"this_property": ["r²SCAN single point with electric field gradients (8 atoms, 13×13×13 k-mesh): 70 s on 4 vCPUs (Intel Xeon).", "r²SCAN single point with electric field gradients on a coarser k-mesh as a check (8 atoms, 10×10×10 k-mesh): 12 s on 4 vCPUs (AMD EPYC).", "r²SCAN single point (8 atoms, 8×8×8 k-mesh): 15 s on 4 vCPUs (AMD EPYC).", "Together these used 6.5 vCPU-minutes."]}}